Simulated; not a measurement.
{"step": "cyclo[CCCHCHCCCHCH]* → CHCHCCCHCHCC*", "face": "IrAl(110)", "about": "Part of a network of reactions for the thermal atomic layer deposition of IrAl on itself. The slab was cut from the crystal at rev-vdW-DF2's lattice (a = 3.006 Å), and is 6.5 Å thick, with its lowest 50% of atoms held and Al and Ir outermost. In rev-vdW-DF2 it had the lowest surface energy, by only 1 to 3%, of 8 endings of 5 low-index faces that aren't polar, each in its smallest cell, at chemical potentials midway between those of the film's equilibria with its two neighbouring solids. In rev-vdW-DF2's tests of this slab with Cl, CO and an adatom, a finer k-mesh than the energies' moved an energy of adsorption by up to 0.04 eV (2.2%), a wider cell (where the site was the same) by 0.02 eV (1.0%), and more held layers by 0.08 eV (4.1%), where the percentages are of those energies' mean size.", "method": "Plane-wave PAW DFT in our DFT code. rev-vdW-DF2 made the structures and vibrations, from starts that learned potentials proposed, and r²SCAN+rVV10, optB88-vdW and RPBE are single points on those structures. optB88-vdW is close kin to rev-vdW-DF2, so their agreement shows little, and RPBE has no dispersion, so it binds large fragments too weakly. A star marks what is adsorbed. Each fragment is alone in its cell on a clean face, where a film that grows is crowded and rough. Energies are electronic, with no zero-point energy unless they say so. The slab is Al32Ir32, with its lowest 32 atoms held, in a cell of 1.02 nm² by 22.5 Å, with a dipole correction. Its k-mesh is 2×2 shifted for structures and 3×3 for energies, which are extrapolated from a Gaussian smearing of 0.2 eV. Each energy had a search for lower electronic states. rev-vdW-DF2's also tested for a magnet, and the other methods have spin only where it found one. Wavenumbers are with the slab held still, so by the reduced mass the stretch of a bond to one of its atoms is too low, by up to about half where that atom is much the lighter. Reactants and products are each at their lowest found, and apart, from runs that aren't among those timed here. Atoms count as bonded within 1.22 times the sum of their covalent radii plus 0.1 Å, and hollows of different stacking aren't told apart.", "search": "The learned potential PET-MAD began 18 scans and 40 guesses with the bonds half made, and refined the lowest, which it also tried at 24 other places. Another learned potential climbed from 32 copies of the lowest tops. DFT tried 4 of the lowest paths, and a lower one may exist. Moves between sites and conformers are taken to be faster than the step. One calculator jumped between all these structures, which is the likely cause of any warning on its trajectory's energy.", "known_errors": ["Against 15 barriers of small molecules on Ru, Rh, Ir and NiAl, derived from measurements (three are those of functionals that match molecular beams, one of them RPBE), the mean absolute error was 0.41 eV (46% of the mean size) in rev-vdW-DF2, 0.50 (55%) in r²SCAN+rVV10, 0.35 (39%) in optB88-vdW and 0.16 (18%) in RPBE. On average rev-vdW-DF2 put the 7 from the gas 0.56 eV (77%) too low, the 5 splittings on the surface 0.29 eV (31%) too low and the 3 recombinations 0.28 eV (22%) too high. In rev-vdW-DF2, 29 differences between them of over 0.2 eV (0.87 on average) were 58% off, and 86% had the right sign. So rev-vdW-DF2 missed our pass mark (0.2 eV and 25%, with differences under 50% off and 85% right in sign). RPBE met it. Trends between faces are barely tested. No measured case had a halogen, a precursor or a large ligand, or was on Mo or a silicide.", "A random 162 steps were searched again on PET-MAD alone, about three times as hard and from another seed. In rev-vdW-DF2 its top was over 0.1 eV lower (about 14% of a typical barrier) in 24, and that much higher in 11. Only 10 of the lower ones were converged saddles that lead to the products, and those were at most 0.5 eV lower.", "As a test of the program alone, VASP made r²SCAN+rVV10 single points on the same structures for 1099 steps of smaller fragments without spin. Its barriers differed from our DFT code's by a mean 0.004 eV (0.6% of their mean size), and by at most 0.03."], "outcome": "The top is a saddle that was converged on DFT's forces, with a negative curvature along its mode. DFT relaxations from its two sides gave the structures before and after it. Those could stop at 0.05 eV/Å, so either may be a shelf and no true minimum.", "top_above_the_reactants_eV": {"rev-vdW-DF2": 1.91, "r²SCAN+rVV10": 2.1, "optB88-vdW": 1.81, "RPBE": 1.79, "range": "0.31 eV, 16% of their mean size (0.29 eV without RPBE)"}, "reaction_energy_eV": {"rev-vdW-DF2": 0.17, "r²SCAN+rVV10": 0.12, "optB88-vdW": 0.05, "RPBE": -0.01, "range": "0.18 eV, of values near zero (0.12 eV without RPBE)", "signs": "too near zero to tell"}, "rates": {"about": "By transition-state theory, at kT/h over the highest in free energy of the top and the two sides, with no tunnelling, diffusion or count of equivalent paths. Where two fragments meet, a constant is per site, and is to be multiplied by both coverages. The adsorbate's atoms vibrate harmonically on a rigid slab, with imaginary modes and those under 50 cm⁻¹ raised to that, which understates the entropy of what is loosely bound.", "°C": [200, 300, 400], "forward": {"rev-vdW-DF2_zero_point_change_to_the_top_eV": -0.07, "rev-vdW-DF2_prefactor_over_the_top_at_300_°C_per_s": "3.8e+13", "log10_rate_constant_per_s": {"rev-vdW-DF2": [-6.1, -2.6, -0.1], "r²SCAN+rVV10": [-8.2, -4.3, -1.6], "optB88-vdW": [-5.1, -1.8, 0.6], "RPBE": [-4.9, -1.6, 0.7], "range": [3.3, 2.7, 2.3], "range_without_RPBE": [3.1, 2.5, 2.2]}}, "backward": {"rev-vdW-DF2_zero_point_change_to_the_top_eV": -0.01, "rev-vdW-DF2_prefactor_over_the_top_at_300_°C_per_s": "8.2e+12", "log10_rate_constant_per_s": {"rev-vdW-DF2": [-5.5, -2.3, 0.0], "r²SCAN+rVV10": [-8.1, -4.4, -1.8], "optB88-vdW": [-5.8, -2.5, -0.2], "RPBE": [-6.2, -2.8, -0.4], "range": [2.6, 2.1, 1.8], "range_without_RPBE": [2.6, 2.1, 1.8]}}}, "in_rev-vdW-DF2": {"apart": {"cyclo[CCCHCHCCCHCH]*": "C to 2 Al and 1 Ir (×4); C to 1 Ir (×2)", "CHCHCCCHCHCC*": "C to 2 Al and 1 Ir (×3); C to 1 Al and 1 Ir; C to 1 Ir"}, "along_the_path": {"before": {"eV_against_the_top_on_the_structures_mesh": -1.79, "parting_C8–C9_Å": 1.47, "bonded": "C to 1 Al and 1 Ir (×4)"}, "top": {"eV_against_the_top_on_the_structures_mesh": 0.0, "parting_C8–C9_Å": 1.98, "bonded": "C to 1 Al and 1 Ir (×3); C to 1 Ir; C to 2 Ir"}, "after": {"eV_against_the_top_on_the_structures_mesh": -0.72, "parting_C8–C9_Å": 2.94, "bonded": "C to 1 Al and 1 Ir (×3); C to 1 Ir; C to 1 Al and 2 Ir"}}, "at_the_top": {"bonds_to_the_slab_Å": {"C1–Ir(s)": [2.11], "C1–Al(s)": [2.14], "C2–Ir(s)": [2.1], "C2–Al(s)": [2.28], "C7–Ir(s)": [2.2], "C8–Ir(s)": [1.97, 2.4], "C9–Ir(s)": [2.18], "C9–Al(s)": [2.45]}, "own_bonds_Å": {"C1–C2": 1.38, "C2–C3": 1.47, "C3–C5": 1.36, "C5–C7": 1.44, "C7–C8": 1.3, "C1–C11": 1.46, "C9–C11": 1.38}, "bader_charge_e": -1.4, "bader_charges_e": {"C1": -0.45, "C2": -0.28, "C3": -0.03, "C5": 0.01, "C7": -0.19, "C8": -0.34, "C9": -0.31, "C11": -0.04}, "work_function_eV": {"clean": 5.22, "with_it": 4.33}, "d_band_centre_of_the_bonded_atoms_when_clean_eV": -1.69, "largest_move_of_a_slab_atom_Å": 0.27, "wavenumbers_cm-1": "421i 137 150 186 230 252 296 321 328 357 428 438 466 539 617 651 725 746 806 885 901 904 964 1036 1117 1150 1230 1333 1372 1460 1508 1719 3016 3049 3065 3086", "structure_Å": "C1 0.00 0.00 1.42; C2 -0.93 -1.01 1.56; C3 -0.95 -2.02 2.62; H4 -1.87 -2.13 3.19; C5 0.06 -2.92 2.78; H6 -0.04 -3.75 3.49; C7 1.19 -2.88 1.89; C8 2.17 -2.13 1.48; C9 2.44 -0.20 1.83; H10 3.30 0.03 2.47; C11 1.20 0.27 2.21; H12 1.12 0.90 3.10; Al(s) 0.42 -1.24 -0.27; Ir(s) -0.47 1.26 -0.21; Ir(s) -2.18 -1.11 -0.14; Ir(s) 1.36 -3.69 -0.15; Ir(s) 3.08 -1.21 0.00; Al(s) 2.21 1.36 -0.05"}}, "run_times": ["a search for a fragment's poses with the learned potential PET-MAD (76 atoms): 480 s on 16 vCPUs (AMD EPYC).", "a search for a step's saddles with the learned potential PET-MAD (76 atoms): 720 s on 16 vCPUs (Intel Xeon).", "rev-vdW-DF2 search for a saddle and its ends in our DFT code, with the learned potential PET-MAD choosing the steps, 2 runs (76 atoms): 349 to 467 s each on 16 vCPUs (AMD EPYC, Intel Xeon).", "rev-vdW-DF2 relaxation of a slab in our DFT code (64 atoms): 18 s on 16 vCPUs (AMD EPYC).", "rev-vdW-DF2 single point on a slab in our DFT code, with a search for lower electronic states, 3 runs (64 to 76 atoms): 18 to 209 s each on 16 vCPUs (AMD EPYC).", "r²SCAN+rVV10 single point on a slab in our DFT code, with a search for lower electronic states, 2 runs (64 to 76 atoms): 67 to 128 s each on 16 vCPUs (AMD EPYC).", "optB88-vdW single point on a slab in our DFT code, with a search for lower electronic states, 2 runs (64 to 76 atoms): 24 to 37 s each on 16 vCPUs (AMD EPYC).", "RPBE single point on a slab in our DFT code, with a search for lower electronic states, 2 runs (64 to 76 atoms): 18 to 26 s each on 16 vCPUs (AMD EPYC).", "searches for saddles and their ends with a learned potential, and not DFT (76 atoms): 16 s on one shared H100.", "rev-vdW-DF2 force constants of an adsorbate by finite differences in our DFT code, 2 runs (76 atoms): 376 to 486 s each on 16 vCPUs (AMD EPYC)."]}